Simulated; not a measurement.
{"material": "ScNiGa₂ on ZnO(0001)", "family": "contacts to zinc oxide and gallium oxide", "design": {"semiconductor": "ZnO", "face": "(0001)", "contact": "ScNiGa2"}, "name": "ScNiGa₂ on ZnO(0001)", "semiconductor": "ZnO", "semiconductor_face": "(0001)", "contact": "ScNiGa2", "contact_structure": "relaxed from COD 1522446", "contact_space_group": "Cmcm", "spin": "none, so any magnetic order is left out", "terminating_element": null, "segregated_element": null, "method": "Periodic cells of alternating semiconductor and contact, each with two interfaces and its own orientation of the contact, which takes the strain. The learned potential PET-MAD chose each cell's endings and arrangement. Our DFT code then relaxed all but the semiconductor's middle in r²SCAN (PAW, 480 eV). A barrier joins r²SCAN's Fermi level to the bulk's HSE06 band edges through the electrostatic potential in that middle, with spin–orbit coupling in the valence edge. It is the named face's, and the interface energy is the mean of that face's and the opposite one's. The interface energy is against the bulk semiconductor and the strained contact, whose strain energy is the learned potential's, at the chemical potentials given, which are in the middle of any range that is left free, and against the pure element for any added atoms. That with no reservoir has each cell at the potentials that favour it least, of those that the two crystals allow. A relaxation has settled once its forces are under 0.12 eV/Å and the next step promises under 0.03 eV, or once they are under 0.35 eV/Å and two steps have gained under 0.03 eV.", "check_against_measurements": {"summary": "This method failed its comparison with measurements on such contacts. Against published electron barriers of 28 contacts on ZnO and β-Ga₂O₃, it was 0.57 eV off (root mean square), and 0.28 eV too low on average. The difference between two contacts was 0.75 eV off, which is worse than the 0.25 eV of predicting none, as it makes barriers vary with the metal far more than measured ones do. Compounds and interface energies are unchecked. That comparison came before the search was made to favour stoichiometric faces, and a rerun of most of its cases was still worse than predicting none. The calculated gaps of ZnO and β-Ga₂O₃ are only 2.50 and 4.19 eV, against a measured 3.35 (as quoted in Allen's thesis, University of Canterbury, 2008) and 4.88 (as quoted by Mock et al., Physical Review B 96, 245205, 2017), so hole barriers are probably too low. So these values are this method's, and aren't known to be a real contact's.", "properties": {}}, "notes": ["on this polar face the barrier is rough, as the potential's slope in the semiconductor's middle is followed in a straight line to the face", "every interface is clean and at 0 K; the search lets the outer 3 to 4 Å of each crystal mix, which for a reactive metal can take up most or all of the contact, as that may be only 11 Å thick", "the search is short and can miss the lowest arrangement, and the barriers have no image lowering or band bending", "the k-mesh is shifted to leave out the zone's centre, so states at a band's very edge aren't sampled; a negative barrier means that the Fermi level lies in the band, and its size is rough", "VASP supplied the band edges' small steps from the k-mesh to the true extrema, and the spin–orbit shift", "in choosing the cells, any more or less O than a stoichiometric face has was priced at whichever end of the semiconductor's range of chemical potentials favours it least", "the search could add or remove outer atoms, so the element that meets the contact needn't be the one that usually ends this face"], "caution": "Some of these results are doubtful; see the notes after them.", "electron_barrier_eV": -0.91, "hole_barrier_eV": 3.41, "hse06_band_gap_eV": 2.5, "interface_energy_J_per_m2": -2.94, "interface_energy_with_no_reservoir_J_per_m2": 0.5, "values_are": "means over the cells", "cells_without_a_result": 0, "barrier_standard_error_eV": 0.27, "barrier_standard_error_is": "from the 0.27 eV by which such a contact's cells usually scatter", "chemical_potentials_against_the_elements_eV": {"Zn": -1.64, "O": -1.64, "Sc": -0.93, "Ni": -0.93, "Ga": -0.46}, "cells": [{"contact_face": "(010)", "contact_strains_percent": [1.0, -6.8], "area_angstrom2": 72.7, "formula": "Ga24Ni12O82Sc20Zn72", "electron_barrier_eV": -0.91, "hole_barrier_eV": 3.41, "interface_energy_J_per_m2": -2.94, "rough_electron_barrier_at_the_opposite_face_eV": 0.14, "depth_of_the_deepest_atom_whose_bonding_differs_from_the_bulks_angstrom": 5.4, "k_mesh": [4, 2, 1], "largest_force_eV_per_angstrom": 0.024, "relaxation_settled": true, "thickest_mixed_layer_angstrom": 2.1, "contact_atoms": 56, "contact_atoms_over_3.6_angstrom_from_the_semiconductors": 27, "structure_from_the_learned_potential": {"lattice_angstrom": [[6.478, 0.0, 0.0], [0.0, 11.219, 0.0], [2.481, 5.145, 37.845]], "species": ["Ni", "Ni", "Ni", "Ga", "Ga", "Ga", "Ga", "Ga", "Ga", "Sc", "Sc", "Sc", "O", "Sc", "Sc", "Sc", "O", "O", "O", "Zn", "O", "O", "Sc", "O", "O", "Zn", "O", "Zn", "Zn", "Zn", "Zn", "Zn", "Zn", "O", "O", "O", "O", "O", "O", "O", "O", "Zn", "Zn", "Zn", "Zn", "Zn", "Zn", "Zn", "Zn", "O", "O", "O", "O", "O", "O", "O", "O", "Zn", "Zn", "Zn", "Zn", "Zn", "Zn", "Zn", "Zn", "O", "O", "O", "O", "O", "O", "O", "O", "Zn", "Zn", "Zn", "Zn", "Zn", "Zn", "Zn", "Zn", "O", "O", "O", "O", "O", "O", "O", "O", "Zn", "Zn", "Zn", "Zn", "Zn", "Zn", "Zn", "Zn", "O", "O", "O", "O", "O", "O", "O", "O", "Zn", "Zn", "Zn", "Zn", "Zn", "Zn", "Zn", "Zn", "O", "O", "O", "O", "O", "O", "O", "O", "Zn", "Zn", "Zn", "Zn", "Zn", "Zn", "Zn", "Zn", "Zn", "Zn", "Zn", "Zn", "O", "O", "O", "Zn", "O", "O", "Zn", "Zn", "O", "O", "Zn", "O", "Zn", "O", "O", "Zn", "Zn", "Zn", "O", "O", "Zn", "Zn", "O", "O", "O", "Zn", "Zn", "O", "O", "O", "O", "Sc", "Sc", "O", "Sc", "O", "O", "Sc", "O", "Sc", "O", "Sc", "Sc", "O", "Ga", "Ga", "Ga", "Ga", "Ga", "Ga", "Ni", "Ni", "Ni", "Ni", "Ni", "Ni", "Ga", "Ga", "Ga", "Ga", "Ga", "Ga", "Sc", "Sc", "Sc", "Sc", "Sc", "Sc", "Ga", "Ga", "Ga", "Ga", "Ga", "Ga", "Ni", "Ni", "Ni"], "cartesian_positions_angstrom": [[2.495, 2.534, -15.362], [2.486, 6.269, -15.299], [2.641, 9.998, -15.32], [3.775, 4.377, -14.777], [1.255, 0.63, -14.843], [1.203, 8.178, -14.804], [3.867, 0.779, -14.689], [1.239, 4.382, -14.653], [3.847, 8.025, -14.586], [5.741, 10.047, -14.145], [5.735, 6.063, -13.82], [5.773, 2.684, -13.707], [4.753, 4.394, -12.95], [2.958, 10.081, -12.538], [2.208, 2.085, -12.372], [2.005, 6.918, -12.283], [4.961, 10.001, -12.316], [0.306, 1.897, -12.233], [0.077, 6.674, -12.124], [5.3, 8.075, -11.63], [2.253, 8.676, -11.308], [2.498, 0.345, -11.269], [4.525, 4.562, -10.738], [3.035, 3.155, -10.861], [2.879, 5.894, -10.811], [5.589, 11.043, -10.756], [6.36, 3.959, -10.544], [6.182, 2.075, -10.152], [1.333, 10.226, -10.126], [1.619, 4.52, -10.079], [3.612, 7.634, -9.964], [3.781, 1.408, -9.992], [5.809, 8.901, -9.427], [4.71, 4.701, -8.446], [0.065, 1.9, -8.199], [1.712, 10.281, -8.186], [3.174, 7.494, -8.103], [3.301, 1.799, -8.14], [1.566, 4.668, -8.145], [6.385, 7.563, -8.083], [4.961, 10.156, -8.03], [6.353, 5.606, -7.677], [4.893, 2.886, -7.573], [0.062, 0.042, -7.523], [1.688, 2.776, -7.523], [3.192, 5.577, -7.536], [3.338, 11.145, -7.49], [1.561, 8.422, -7.471], [4.722, 8.337, -7.222], [0.033, 0.024, -5.554], [3.266, 11.219, -5.531], [1.644, 2.805, -5.555], [6.441, 5.6, -5.652], [4.876, 2.829, -5.604], [3.222, 5.599, -5.571], [1.603, 8.419, -5.519], [4.836, 8.399, -5.343], [4.9, 10.321, -4.884], [1.638, 10.298, -4.894], [6.488, 1.892, -4.913], [4.849, 4.683, -4.909], [3.266, 1.88, -4.915], [1.578, 4.677, -4.932], [6.49, 7.424, -4.893], [3.179, 7.438, -4.866], [4.858, 10.284, -2.929], [1.619, 10.284, -2.929], [6.478, 1.87, -2.929], [4.858, 4.675, -2.929], [3.239, 1.87, -2.929], [1.619, 4.675, -2.929], [6.478, 7.48, -2.929], [3.239, 7.48, -2.929], [0.0, 0.0, -2.296], [3.239, 11.219, -2.296], [1.619, 2.805, -2.296], [6.478, 5.61, -2.296], [4.858, 2.805, -2.296], [3.239, 5.61, -2.296], [1.619, 8.415, -2.296], [4.858, 8.415, -2.296], [0.0, 0.0, -0.316], [3.239, 11.219, -0.316], [1.619, 2.805, -0.316], [6.478, 5.61, -0.316], [4.858, 2.805, -0.316], [3.239, 5.61, -0.316], [1.619, 8.415, -0.316], [4.858, 8.415, -0.316], [4.858, 10.284, 0.316], [1.619, 10.284, 0.316], [6.478, 1.87, 0.316], [4.858, 4.675, 0.316], [3.239, 1.87, 0.316], [1.619, 4.675, 0.316], [6.478, 7.48, 0.316], [3.239, 7.48, 0.316], [4.858, 10.284, 2.296], [1.619, 10.284, 2.296], [6.478, 1.87, 2.296], [4.858, 4.675, 2.296], [3.239, 1.87, 2.296], [1.619, 4.675, 2.296], [6.478, 7.48, 2.296], [3.239, 7.48, 2.296], [0.0, 0.0, 2.929], [3.239, 11.219, 2.929], [1.619, 2.805, 2.929], [6.478, 5.61, 2.929], [4.858, 2.805, 2.929], [3.239, 5.61, 2.929], [1.619, 8.415, 2.929], [4.858, 8.415, 2.929], [-0.036, 0.01, 4.902], [3.197, 11.188, 4.936], [1.647, 2.818, 4.981], [6.481, 5.557, 4.953], [4.839, 2.822, 5.039], [3.245, 5.696, 4.98], [1.579, 8.404, 4.83], [4.893, 8.396, 4.923], [4.821, 10.261, 5.372], [1.588, 10.207, 5.708], [6.497, 1.88, 5.345], [4.828, 4.744, 5.604], [3.215, 1.802, 5.583], [1.659, 4.712, 5.591], [6.518, 7.436, 5.512], [3.205, 7.609, 5.643], [4.982, 2.716, 7.861], [0.338, 10.948, 7.753], [1.912, 8.527, 7.703], [4.817, 8.358, 7.815], [1.668, 4.64, 7.612], [3.331, 1.738, 7.613], [4.873, 4.643, 7.695], [3.335, -0.052, 8.472], [5.083, 10.212, 8.379], [6.575, 1.708, 8.225], [6.547, 5.668, 8.184], [3.216, 5.576, 8.36], [1.716, 10.105, 8.885], [0.088, 7.5, 7.53], [1.803, 2.795, 8.264], [3.326, 7.482, 8.734], [6.641, 1.677, 10.292], [3.566, -0.009, 10.531], [6.474, 5.603, 10.19], [4.861, 4.587, 10.533], [5.28, 10.302, 10.434], [1.966, 10.078, 10.811], [1.825, 2.743, 10.267], [3.18, 5.436, 10.481], [0.105, 7.245, 11.204], [3.346, 7.414, 10.703], [5.063, 2.727, 10.972], [5.008, 8.485, 11.179], [0.389, 11.212, 11.284], [3.257, 1.752, 11.189], [1.514, 4.55, 11.005], [1.765, 8.246, 11.529], [0.65, 4.199, 12.744], [2.432, 1.502, 13.057], [5.162, 0.88, 13.179], [5.518, 2.92, 13.018], [4.928, 8.694, 13.2], [6.336, 7.082, 13.27], [0.587, 0.351, 13.365], [3.625, 7.156, 13.568], [3.163, 9.771, 13.525], [1.76, 8.13, 13.665], [4.04, 4.124, 13.503], [4.956, 5.83, 14.087], [0.199, 9.652, 13.911], [2.03, 3.413, 13.974], [3.612, 0.349, 14.197], [0.38, 2.231, 14.408], [0.338, 9.66, 15.993], [0.457, 5.802, 16.257], [3.217, 9.467, 16.257], [3.026, 5.883, 16.308], [0.435, 2.009, 16.298], [3.243, 2.109, 16.394], [1.68, 7.823, 16.783], [1.839, 0.109, 16.78], [1.815, 3.932, 16.877], [5.094, 2.069, 17.772], [4.986, 5.805, 17.534], [5.096, 9.545, 17.564], [6.341, 3.987, 18.319], [6.296, 7.657, 18.297], [6.35, 0.166, 18.325], [3.735, 3.936, 18.354], [3.711, 7.7, 18.265], [3.741, 0.18, 18.316], [1.775, 2.046, 19.017], [1.79, 5.843, 19.036], [1.761, 9.54, 19.035], [5.025, 5.823, 20.252], [4.996, 9.555, 20.293], [5.069, 2.051, 20.367], [3.112, 3.93, 21.013], [3.082, 7.69, 20.996], [3.068, 0.193, 21.048], [0.491, 3.975, 20.983], [0.46, 7.672, 21.029], [0.47, 0.175, 21.09], [1.784, 5.833, 21.72], [1.78, 9.524, 21.726], [1.722, 2.072, 21.725]]}, "structure_relaxed_in_r2scan": {"lattice_angstrom": [[6.478, 0.0, 0.0], [0.0, 11.219, 0.0], [2.48, 5.225, 37.768]], "species": ["Ni", "Ni", "Ni", "Ga", "Ga", "Ga", "Ga", "Ga", "Ga", "Sc", "Sc", "Sc", "O", "Sc", "Sc", "Sc", "O", "O", "O", "Zn", "O", "O", "Sc", "O", "O", "Zn", "O", "Zn", "Zn", "Zn", "Zn", "Zn", "Zn", "O", "O", "O", "O", "O", "O", "O", "O", "Zn", "Zn", "Zn", "Zn", "Zn", "Zn", "Zn", "Zn", "O", "O", "O", "O", "O", "O", "O", "O", "Zn", "Zn", "Zn", "Zn", "Zn", "Zn", "Zn", "Zn", "O", "O", "O", "O", "O", "O", "O", "O", "Zn", "Zn", "Zn", "Zn", "Zn", "Zn", "Zn", "Zn", "O", "O", "O", "O", "O", "O", "O", "O", "Zn", "Zn", "Zn", "Zn", "Zn", "Zn", "Zn", "Zn", "O", "O", "O", "O", "O", "O", "O", "O", "Zn", "Zn", "Zn", "Zn", "Zn", "Zn", "Zn", "Zn", "O", "O", "O", "O", "O", "O", "O", "O", "Zn", "Zn", "Zn", "Zn", "Zn", "Zn", "Zn", "Zn", "Zn", "Zn", "Zn", "Zn", "O", "O", "O", "Zn", "O", "O", "Zn", "Zn", "O", "O", "Zn", "O", "Zn", "O", "O", "Zn", "Zn", "Zn", "O", "O", "Zn", "Zn", "O", "O", "O", "Zn", "Zn", "O", "O", "O", "O", "Sc", "Sc", "O", "Sc", "O", "O", "Sc", "O", "Sc", "O", "Sc", "Sc", "O", "Ga", "Ga", "Ga", "Ga", "Ga", "Ga", "Ni", "Ni", "Ni", "Ni", "Ni", "Ni", "Ga", "Ga", "Ga", "Ga", "Ga", "Ga", "Sc", "Sc", "Sc", "Sc", "Sc", "Sc", "Ga", "Ga", "Ga", "Ga", "Ga", "Ga", "Ni", "Ni", "Ni"], "cartesian_positions_angstrom": [[2.464, 2.516, -15.341], [2.482, 6.238, -15.255], [2.63, 9.945, -15.227], [3.767, 4.342, -14.785], [1.262, 0.604, -14.806], [1.188, 8.131, -14.803], [3.851, 0.762, -14.625], [1.241, 4.354, -14.665], [3.846, 7.989, -14.443], [5.744, 10.054, -14.097], [5.721, 6.011, -13.764], [5.757, 2.639, -13.63], [4.818, 4.344, -12.859], [3.019, 10.103, -12.471], [2.245, 2.073, -12.353], [1.99, 6.974, -12.249], [5.024, 10.063, -12.243], [0.336, 1.948, -12.123], [0.06, 6.676, -12.073], [5.09, 8.007, -11.834], [2.217, 8.723, -11.209], [2.517, 0.368, -11.191], [4.547, 4.592, -10.748], [3.03, 3.188, -10.835], [2.889, 5.926, -10.778], [5.609, 11.068, -10.688], [6.374, 4.024, -10.44], [6.188, 2.126, -10.162], [1.341, 10.25, -10.095], [1.658, 4.54, -10.055], [3.573, 7.679, -9.945], [3.787, 1.467, -9.993], [5.797, 8.808, -9.541], [4.707, 4.707, -8.389], [0.064, 1.901, -8.174], [1.713, 10.282, -8.141], [3.166, 7.494, -8.063], [3.3, 1.803, -8.117], [1.576, 4.668, -8.104], [6.39, 7.554, -8.088], [4.954, 10.143, -8.04], [6.356, 5.6, -7.696], [4.899, 2.885, -7.582], [0.043, 0.023, -7.556], [1.686, 2.774, -7.522], [3.194, 5.589, -7.518], [3.352, 11.143, -7.5], [1.547, 8.427, -7.469], [4.74, 8.343, -7.246], [0.028, 0.02, -5.557], [3.269, 11.218, -5.52], [1.644, 2.803, -5.537], [6.444, 5.6, -5.642], [4.878, 2.828, -5.592], [3.221, 5.602, -5.539], [1.596, 8.423, -5.502], [4.835, 8.398, -5.349], [4.901, 10.316, -4.893], [1.637, 10.305, -4.906], [6.488, 1.887, -4.923], [4.853, 4.684, -4.915], [3.27, 1.879, -4.922], [1.576, 4.677, -4.938], [6.485, 7.426, -4.899], [3.18, 7.45, -4.873], [4.858, 10.284, -2.929], [1.619, 10.284, -2.929], [6.478, 1.87, -2.929], [4.858, 4.675, -2.929], [3.239, 1.87, -2.929], [1.619, 4.675, -2.929], [6.478, 7.48, -2.929], [3.239, 7.48, -2.929], [0.0, 0.0, -2.296], [3.239, 11.219, -2.296], [1.619, 2.805, -2.296], [6.478, 5.61, -2.296], [4.858, 2.805, -2.296], [3.239, 5.61, -2.296], [1.619, 8.415, -2.296], [4.858, 8.415, -2.296], [0.0, 0.0, -0.316], [3.239, 11.219, -0.316], [1.619, 2.805, -0.316], [6.478, 5.61, -0.316], [4.858, 2.805, -0.316], [3.239, 5.61, -0.316], [1.619, 8.415, -0.316], [4.858, 8.415, -0.316], [4.858, 10.284, 0.316], [1.619, 10.284, 0.316], [6.478, 1.87, 0.316], [4.858, 4.675, 0.316], [3.239, 1.87, 0.316], [1.619, 4.675, 0.316], [6.478, 7.48, 0.316], [3.239, 7.48, 0.316], [4.858, 10.284, 2.296], [1.619, 10.284, 2.296], [6.478, 1.87, 2.296], [4.858, 4.675, 2.296], [3.239, 1.87, 2.296], [1.619, 4.675, 2.296], [6.478, 7.48, 2.296], [3.239, 7.48, 2.296], [0.0, 0.0, 2.929], [3.239, 11.219, 2.929], [1.619, 2.805, 2.929], [6.478, 5.61, 2.929], [4.858, 2.805, 2.929], [3.239, 5.61, 2.929], [1.619, 8.415, 2.929], [4.858, 8.415, 2.929], [-0.107, 0.042, 4.834], [3.196, 11.185, 4.931], [1.65, 2.818, 4.971], [6.497, 5.574, 4.954], [4.855, 2.822, 5.034], [3.25, 5.677, 4.952], [1.623, 8.46, 4.87], [4.92, 8.385, 4.888], [4.822, 10.24, 5.361], [1.529, 10.301, 5.641], [6.513, 1.863, 5.42], [4.839, 4.75, 5.615], [3.224, 1.802, 5.6], [1.67, 4.713, 5.616], [6.55, 7.464, 5.54], [3.248, 7.584, 5.709], [4.963, 2.707, 7.901], [0.303, 10.955, 7.694], [1.932, 8.363, 7.799], [4.764, 8.324, 7.811], [1.682, 4.62, 7.643], [3.332, 1.716, 7.626], [4.87, 4.629, 7.711], [3.357, -0.071, 8.504], [5.102, 10.17, 8.437], [6.543, 1.719, 8.3], [6.544, 5.641, 8.223], [3.222, 5.569, 8.428], [1.73, 10.049, 8.775], [0.094, 7.473, 7.56], [1.793, 2.762, 8.296], [3.365, 7.444, 8.891], [6.65, 1.615, 10.314], [3.537, -0.089, 10.546], [6.475, 5.553, 10.242], [4.88, 4.504, 10.593], [5.27, 10.232, 10.466], [1.922, 9.989, 10.734], [1.849, 2.675, 10.297], [3.203, 5.354, 10.549], [0.087, 7.177, 11.298], [3.366, 7.346, 10.835], [5.072, 2.645, 11.029], [5.022, 8.45, 11.292], [0.396, 11.148, 11.298], [3.263, 1.668, 11.235], [1.531, 4.48, 11.036], [1.743, 8.201, 11.562], [0.672, 4.117, 12.755], [2.474, 1.444, 13.089], [5.192, 0.802, 13.231], [5.537, 2.841, 13.062], [4.93, 8.653, 13.302], [6.336, 7.006, 13.35], [0.63, 0.287, 13.388], [3.604, 7.085, 13.54], [3.165, 9.717, 13.599], [1.761, 8.087, 13.7], [4.053, 4.066, 13.502], [4.918, 5.767, 14.128], [0.235, 9.592, 13.92], [2.063, 3.348, 13.987], [3.651, 0.298, 14.287], [0.415, 2.176, 14.425], [0.393, 9.647, 16.019], [0.483, 5.827, 16.266], [3.142, 9.496, 16.261], [2.982, 5.885, 16.276], [0.444, 2.049, 16.324], [3.202, 2.116, 16.419], [1.694, 7.784, 16.799], [1.821, 0.168, 16.812], [1.792, 3.955, 16.885], [5.068, 2.13, 17.763], [4.967, 5.805, 17.411], [5.063, 9.585, 17.486], [6.316, 4.024, 18.289], [6.249, 7.69, 18.192], [6.306, 0.205, 18.214], [3.717, 3.989, 18.337], [3.71, 7.716, 18.19], [3.736, 0.214, 18.278], [1.748, 2.076, 19.024], [1.757, 5.89, 19.041], [1.717, 9.578, 18.982], [5.01, 5.882, 20.229], [4.982, 9.596, 20.201], [5.075, 2.082, 20.347], [3.097, 3.967, 20.986], [3.067, 7.738, 20.918], [3.054, 0.238, 21.0], [0.48, 4.029, 20.996], [0.452, 7.725, 21.008], [0.473, 0.198, 21.07], [1.787, 5.892, 21.716], [1.792, 9.556, 21.718], [1.678, 2.109, 21.738]]}}], "notes_on_the_results": {"notes": ["in cell 1 one or more of the contact's atoms have at least four O neighbours, as in their oxide, which the mixed layer's thickness can miss; the barrier is that of this reacted interface", "in cell 1 the two interfaces together hold much more O than the semiconductor's formula gives, as the search could add and remove atoms; a real contact with less O to draw on could have another barrier", "at electron barriers under 0.37 eV the Fermi level is inside r²SCAN's own conduction band, whose electrons may hold the barrier up", "in its cell the two crystals have mixed, so the interface isn't abrupt: the barrier there is that of the mixed layer found, and not of the contact's own crystal and face, and the interface energy includes the heat of that reaction, as far as this thin cell and short search let it go", "the search could add or remove atoms at the chemical potentials given, as if from a reservoir, and the interface energy includes what that gained; had the two crystals been their only source, with pure elements left over, the same cells would give 0.50 J/m², or less if those elements reacted in turn"]}, "run_times": ["structure search with the learned potential PET-MAD (210 atoms): 1,624 s on 16 vCPUs (AMD EPYC).", "r²SCAN relaxation in our DFT code (210 atoms): 608 s on 16 vCPUs (AMD EPYC).", "r²SCAN single point in our DFT code (210 atoms): 729 s on 16 vCPUs (AMD EPYC)."]}